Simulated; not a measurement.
{"formula": "Sr(ClO3)2", "space_group": "Fdd2", "property": "effective masses", "method": {"name": "r²SCAN without spin–orbit coupling or phonons, as the bare bands' conductivity masses, averaged over each edge's carriers at 300 K", "program": "The DFT code and BoltzTraP2 26.3.1", "known_error": "We have no test on bands as narrow as its holes', whose masses depend strongly on the functional, and whose real carriers often hop as small polarons, while in our tests the electrons' masses of 12 semiconductors were 8% off HSE06's."}, "notes": ["A carrier's mass is the harmonic mean over directions.", "The distance to the next band is the least at one k-point, among the states within 0.1 eV of the edge.", "Coordinates of k are in the reciprocal axes of the conventional cell.", "The remaining notes are on the crystal's structure and ground state.", "The gap in r²SCAN is typically 20 to 30% too narrow, by our tests."], "structure": {"cell": {"a": 11.528, "b": 12.619, "c": 7.466}, "sites": [["Sr", "8a", 0, 0, 0], ["Cl", "16b", 0.0533, 0.2309, 0.6862], ["O", "16b", 0.0116, 0.368, 0.231], ["O", "16b", 0.0407, 0.1927, 0.1297], ["O", "16b", 0.1224, 0.2088, 0.5243]], "relaxed_in": "r²SCAN", "starting_structure": "a calculated one from the Materials Project"}, "values": {"electron_mass_mₑ": 2.5, "electron_masses_by_direction_mₑ": {"along a": 2.0, "along b": 2.6, "along c": 2.9}, "electron_density_of_states_mass_mₑ": 3.6, "effective_density_of_conduction_states_at_300_K_per_cm3": 1.7e+20, "conduction_bottom_at": "near k = (0.86, 0, 0)", "distance_to_the_next_conduction_band_eV": 0.0, "hole_mass_mₑ": 8.4, "hole_masses_by_direction_mₑ": {"along a": 5.3, "along b": 9.4, "along c": 15}, "hole_density_of_states_mass_mₑ": 11, "effective_density_of_valence_states_at_300_K_per_cm3": 9.5e+20, "valence_top_at": "Γ", "distance_to_the_next_valence_band_eV": 0.0}, "ground_state": {"method": "r²SCAN", "program": "dft", "energy_above_hull_meV_per_atom": 115, "magnetic_order": "none"}, "run_times": {"this_property": ["r²SCAN single point with band energies, 5 runs (18 atoms, 32 k-points): from 9 s (bands at 46 k-points) to 47 s (bands at 269 k-points) on 16 vCPUs (AMD EPYC), summing to 2.7 min.", "r²SCAN single point with band energies, 2 runs (18 atoms, 32 k-points): 11 s (bands at 2 k-points) and 22 s (bands at 33 k-points) on 4 vCPUs (AMD EPYC).", "BoltzTraP2, band interpolation and Boltzmann transport (18 atoms, 9 bands, 463 irreducible k-points): 31 s on 4 vCPUs (Intel Xeon).", "Together these used 47 vCPU-minutes."]}}